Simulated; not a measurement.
{"formula": "Na3Y2UTe6", "space_group": "C2/m", "property": "refractive index and optical absorption", "method": {"name": "r²SCAN+rVV10 by independent particles, moved to HSE06's gap, without excitons, local fields, phonons or spin–orbit coupling", "program": "dft", "known_error": "We have no test on magnets, and in our tests on 54 other crystals with direct gaps over 1.2 eV, it missed the refractive index measured below the gap by 3% on average."}, "notes": ["Spin–orbit coupling, which is left out, splits a partly filled f shell, and may change the gap and this spectrum markedly.", "The onsets share the error of HSE06's gap. We have no test on such magnets, and in our tests on four magnetic dioxides of actinides HSE06 missed the measured gap by 0.3 eV on average.", "The remaining notes are on the crystal's structure and ground state.", "A partly filled 5f shell has several states in r²SCAN, and a calculation can end in one that is up to 0.1 eV per atom above the lowest, with another gap and another ranking of the magnetic orders.", "The ground state's moments on uranium are the spins alone, without the orbital moments that spin–orbit coupling brings. The real moments on uranium, and their order, may be quite different, or they may vanish.", "With spin–orbit coupling a gap in r²SCAN+rVV10 is usually too narrow, so it needn't be nearer the real one than the gap without.", "r²SCAN+rVV10 can choose the wrong magnetic order, or give one to a crystal that really has none."], "caution": "Some of these results are doubtful; see the notes after them.", "values": {"refractive_index_at_long_wavelengths": 2.58, "electronic_permittivity": 6.65, "refractive_index_at_589_nm": 2.5, "refractive_index_at_589_nm_by_polarisation": {"at 36° from a": 2.49, "at 37° from b": 2.51, "nearly perpendicular to the ab plane": 2.51}, "birefringence_at_long_wavelengths": 0.215, "birefringence_at_589_nm": 0.021, "abbe_number": null, "onset_of_direct_absorption_at_1_per_μm_eV": 1.38, "onset_above_band_gap_eV": 0.02, "onset_of_direct_absorption_at_10_per_μm_eV": 3.51, "direct_absorption_at_589_nm_per_μm": 3.2, "efficiency_of_an_ideal_solar_cell_0.5_μm_thick_by_direct_absorption_percent": 30.5}, "structure": {"cell": {"a": 7.693, "b": 13.327, "c": 7.862, "beta": 109.05}, "sites": [["Na", "2a", 0, 0, 0], ["Na", "4g", 0, 0.3353, 0], ["Y", "4h", 0, 0.167, 0.5], ["U", "2d", 0, 0.5, 0.5], ["Te", "4i", 0.2387, 0, 0.7381], ["Te", "8j", 0.2498, 0.3298, 0.7383]], "relaxed_in": "r²SCAN+rVV10", "starting_structure": "a calculated one from the Alexandria database"}, "ground_state": {"method": "r²SCAN+rVV10", "program": "dft", "energy_above_hull_meV_per_atom": 2, "magnetic_order": "antiferromagnetic"}, "notes_on_the_results": {"notes": ["Every transition is moved up by 0.89 eV, which makes the least direct gap 1.36 eV, as in HSE06. That is also its band gap, to within 0.02 eV.", "The transition across r²SCAN+rVV10's least direct gap is weak: its Kane energy 2|p|²/m is 0.13 eV, as a mean over polarisations. Several states lie at each end, and the Kane energy is summed over those at one end. The first transition at that point whose mean Kane energy is 1 eV or more lies 2.09 eV higher.", "The polarisations' onsets lie close together: their spread, from where one reaches 1 per μm to where all do, is 0.03 eV.", "Up to 8 eV, the mean ε₂, smoothed by 0.1 eV, has peaks of 2.0 at 1.7 eV, 13 at 3.8 eV and 9.8 at 6.3 eV.", "Light of 589 nm lies above the direct gap, so the index there is the real part of a complex one, which we haven't tested and which can change fast with the wavelength. The mean index rises by 0.2054 from 656 to 486 nm, for an Abbe number of 7.3, which doesn't count, since the crystal absorbs at or near those wavelengths.", "Sunlight (AM1.5G) offers 34.6 mA/cm² above the band gap of 1.35 eV, of which a film 500 nm thick on a mirror, with no reflection at its front, absorbs 31.4. With only the radiative loss of a perfect absorber with that gap, a film's efficiency would be 30.5%. That is as uncertain as the absorption near the edge.", "The shift exceeds the gap that it corrects, so the strength of the absorption near the edge is uncertain. Where that absorption is strong, the index is uncertain too, even at long wavelengths. In a magnet one shift for all transitions is crude, and those within an ion's own shell, which colour many such crystals, are missing. With uranium, spin–orbit coupling could lower the edge by anything from almost nothing to about 1.2 eV, and no value from this spectrum is corrected for that. If p, d or f levels of uranium and Te form a band edge, spin–orbit coupling mixes them, which can brighten a weak or forbidden transition, though not one that parity forbids. r²SCAN+rVV10 misplaces the f levels of uranium, so the transitions from or to them are unreliable.", "The remaining notes are on the crystal's structure and ground state.", "The ground state's band edges weren't searched for again with spin–orbit coupling, so its gap with that may be too wide.", "In r²SCAN+rVV10, a gap as narrow as this crystal's is often half the real one, or less."]}, "run_times": {"this_property": ["HSE06 single point with band energies, 2 runs (24 atoms, 12 k-points, bands at 6 k-points, spin-polarised): 25 to 34 min each on 32 vCPUs.", "PBEsol+U single point, 2 runs (24 atoms, 4 k-points, spin-polarised): 30 s to 9.4 min each on 4 vCPUs (Intel Xeon).", "PBEsol+U search for the lowest filling of the orbitals (24 atoms, 4 k-points, spin-polarised, light settings): 6.1 min on 4 vCPUs (Intel Xeon).", "r²SCAN+rVV10 single point with independent-particle optics, 2 runs (24 atoms, 64 k-points, spin-polarised): 9.7 min (1 k-point for the optics, 76 empty bands) and 4.7 h (176 empty bands, k·p interpolation between the k-points) on 16 vCPUs (Intel Xeon).", "Together these used 110 vCPU-hours."]}}